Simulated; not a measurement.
{"formula": "Ge", "space_group": "P6_3/mmc", "property": "orbital make-up of the electronic states", "method": {"name": "r²SCAN, with Löwdin's projections of the states", "program": "our DFT code", "known_error": "In our tests on 61 crystals, our DFT code and VASP agreed within 0.05 eV on a centre and 1 point on a share nine times in ten, but another choice of orbitals often changes a share by 10 to 60% of itself, and typically moves a centre by 0.1 eV, or by 0.3 for an early metal's d and 0.7 for a metal's p."}, "notes": ["Our DFT code projects the states on free atoms' orbitals, made orthogonal by Löwdin's method, and our own script averages over energy, so counts and shares are approximate.", "A shell's centre is the mean energy of the middle 80% of its filled states, over all its element's atoms, and its marks are the means around their 10% and 90% points. Its count includes its share of the bonds, so a formally empty shell has one too.", "Energies are from the valence-band top, and states are counted down to −17 eV. A shell may have gaps between its marks, so its centre is a mean and needn't be a level. Weight in a distant band can pull a mark far out, and the centre too.", "The shares of the highest filled and the lowest empty state are means over any states that are degenerate with them. Those within 0.3 eV can differ, since a flatter band nearby can outweigh that state.", "The rest of the states lies in shells that aren't named, such as most elements' outer s, or in no orbital, as between the atoms."], "caution": "The crystal's structure or ground state is in some doubt; see the notes after the results.", "structure": {"cell": {"a": 4.004, "c": 13.144}, "sites": [["Ge", "4e", 0, 0, 0.0932], ["Ge", "4f", "1/3", "2/3", 0.1559]], "relaxed_in": "r²SCAN", "starting_structure": "a calculated one from the Materials Project"}, "values": {"filled_shells": {"Ge 4s": {"electrons_per_atom": 1.3, "centre_eV": -9.44, "lower_mark_eV": -12.2, "upper_mark_eV": -5.2}, "Ge 4p": {"electrons_per_atom": 2.7, "centre_eV": -3.9, "lower_mark_eV": -9.4, "upper_mark_eV": -1.6}}, "shares_within_0.3_eV_of_the_valence_band_top_percent": {"Ge 4p": 98, "the rest": 1}, "shares_within_0.3_eV_of_the_conduction_band_bottom_percent": {"Ge 4s": 54, "Ge 4p": 42, "the rest": 4}, "shares_of_the_highest_filled_state_percent": {"Ge 4p": 98, "the rest": 2}, "shares_of_the_lowest_empty_state_percent": {"Ge 4s": 61, "Ge 4p": 36, "the rest": 3}}, "ground_state": {"method": "r²SCAN", "program": "our DFT code", "energy_above_hull_meV_per_atom": 8, "magnetic_order": "none"}, "notes_on_the_results": {"notes": ["The remaining notes are on the crystal's structure and ground state.", "Another structure of this formula, a measured one (COD 9011999) in space group Fd-3m, lies 7 meV per atom below the crystal.", "In r²SCAN, a gap as narrow as this crystal's is often half the real one, or less."]}, "run_times": {"this_property": ["Our DFT code, r²SCAN single point with density of states (8 atoms, 243 k-points, 1,280-point k-mesh for the density of states): 16 s on 16 vCPUs (Intel Xeon)."]}}